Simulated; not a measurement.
{"formula": "Cu2TaGe", "space_group": "P4/mmm", "property": "optical response and colour of a metal", "method": {"name": "r²SCAN", "program": "dft", "known_error": "In our tests on 21 metals, its reflectance near 633 nm missed the measured one by 4 percentage points in the median, but by 19 to 28 in copper, TiN and AuAl₂, and in an earlier test by 38 in VN."}, "notes": ["The spectrum is that of independent particles, without local fields or spin–orbit coupling. The free electrons' damping isn't calculated, but taken as 0.1 eV. The transitions between bands are smeared by 0.1 eV, and their lifetimes, which would smooth peaks and dips, are left out.", "A reflectance is a flat surface's at normal incidence, and the colour is that of its mirror reflection in daylight. They and ε are means over polarisations. The film is free-standing and has that mean ε, and the sunlight is AM1.5G. The sphere is far smaller than the wavelength, and a value for a range is a mean over photon energy. The dip is the lowest clear local minimum from 390 to 750 nm, and its place is only rough.", "r²SCAN puts the filled d bands of Cu too high, so any transitions from them begin too low, in a true metal by some tenths of an eV.", "The lowest plasmon is taken as the first energy at which ε₁ rises through zero with an ε₂ under 2, or under 5 if that zero is sharp. The strongest peak of energy loss can lie far higher. Over 8 eV ε₁ often grazes zero, so the plasmon can be many eV wide, and another zero could have counted. Its energy hasn't been tested against measurement."], "values": {"unscreened_plasma_energy_of_free_electrons_eV": 4.78, "least_unscreened_plasma_energy_over_polarisations_eV": 3.79, "polarisation_of_plasmon_and_onset": "across c", "lowest_plasmon_eV": 17.84, "interband_onset_eV": null, "reflectance_percent": {"450 nm": 46, "550 nm": 47, "633 nm": 45, "650 nm": 45}, "permittivity_at_633_nm": {"ε1": 9.2, "ε2": 16}, "dip_in_reflectance": {"wavelength_nm": 740, "reflectance_percent": 43}, "interband_ε2": {"0.5 eV": 14, "0.75 eV": 15, "1 eV": 16, "1.25 eV": 17, "1.5 eV": 16, "2 eV": 16, "3 eV": 18, "5 eV": 11}, "colour_CIELAB": {"L*": 74, "a*": -2, "b*": 0, "C*": 2}, "sunlight_absorbed_by_an_opaque_piece_percent": 50, "daylight_through_a_10_nm_film_percent": 26, "width_of_hyperbolic_range_eV": 0.0, "absorption_of_a_small_sphere_in_water_um2_per_um3": {"400 to 700 nm": 11, "700 to 1350 nm": 6.4}, "mean_interband_ε2_from_800_to_2500_nm": 16}, "structure": {"cell": {"a": 3.743, "c": 3.982}, "sites": [["Cu", "2e", 0, 0.5, 0.5], ["Ta", "1a", 0, 0, 0], ["Ge", "1c", 0.5, 0.5, 0]], "relaxed_in": "r²SCAN", "starting_structure": "a calculated one from the Alexandria database"}, "ground_state": {"method": "r²SCAN", "program": "dft", "energy_above_hull_meV_per_atom": 120, "magnetic_order": "none"}, "notes_on_the_results": {"notes": ["The free electrons' plasma energy is 4.78 eV (5.2 across c and 3.8 along c). The plasmon is given for light polarised across c, where the crystal conducts best. That polarisation's ε₁ first rises through zero at 1.13 eV, but with an ε₂ of 18 that is too damped to count as a plasmon. The lowest zero that is sharp, or has little loss, is the plasmon at 17.84 eV.", "Up to 8 eV, the mean ε₂ of the transitions between bands has local peaks of 18 at 1.4 eV, 18 at 3.1 eV and 11 at 6.2 eV. For light polarised across c, the ε₂ of the transitions between bands is already over 1 at 0.3 eV, the lowest energy that is looked at, so no onset is given. A clear window, in which it stays under 1 just above the plasmon, is looked for only where the plasmon lies under 5 eV.", "At 633 nm, depending on the polarisation, it reflects 47% across c and 41% along c, a contrast of 6 points.", "The absorption of a small sphere of it in water has no strong, clear peak between 0.5 and 5 eV, but rises to 44 μm² per μm³ by 5 eV. The sphere's plasmon needs ε₁ near −3.5 and a small ε₂.", "From 4.57 eV to 5.83 eV, ε₁ is negative for one polarisation and positive for another, and that is the widest of several such stretches. But to count as hyperbolic it has to be larger in size than ε₂ in both, and no such range is 0.05 eV wide. Within that stretch it comes nearest at 5.12 eV, where ε is 0.97 + 11i across c and −1.5 + 12i along c."]}, "run_times": {"this_property": ["r²SCAN single point with independent-particle optics (4 atoms, 1,008 k-points, 252-point k-mesh for the optics, 58 bands, k·p interpolation between the k-points): 31 s on 4 vCPUs (Intel Xeon)."]}}